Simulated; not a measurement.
{"material": "amorphous As₂₀Ge₂₀Se₃₃Te₂₇", "nominal_atomic_percent": {"As": 20.0, "Ge": 20.0, "Se": 33.0, "Te": 27.0}, "how_its_cells_were_made": "A learned potential (a NEP) cooled 6 melts of about 100 atoms (starting temperature 1200 K) at 0.7 K/ps, under 0.3 GPa, and another, PET-MAD, annealed them. VASP, in r²SCAN+rVV10 without spin, then relaxed each glass's atoms and volume at 0 K. The melts were cooled under a load, which was chosen to bring six trial glasses near their measured densities. So fast a quench leaves more disorder than a real glass has, and the composition may really crystallise or unmix.", "cells": 6, "density": {"method": "The volume that VASP's r²SCAN+rVV10 gave after the learned potential's quench.", "known_error": "It was about 4% under the measured density in 32 chalcogenide glasses and films.", "g_per_cm3": 4.74}, "thermal_conductivity": {"method": "Calculated by the harmonic theory of Allen and Feldman, in r²SCAN+rVV10 without spin, by our plane-wave PAW DFT code. That relaxed each cell's atoms again at its volume, to 0.003 eV/Å, and found its force constants by perturbation theory, at 300 eV and Γ. They were interpolated to 4×4×4 wavevectors, with the long-ranged forces of the Born charges. A mode's diffusivity sums its couplings to the others by the heat flux, and we gave that sum's delta function a Gaussian's standard deviation of 0.35 to 0.36 meV, which is four spacings of the lower half of the modes. The modes have Bose–Einstein statistics, and the structure is frozen at every temperature. Anharmonicity, the long free paths of sound waves, any electrons' heat and a film's interfaces are left out.", "known_error": "It usually reads low, and it failed its check on changes. For about 35 chalcogenide glasses and films at room temperature, it gave a median of about 0.75 of the measured value, and 0.6 to 1.15 for eight in ten. Most bulk selenides read about 0.7, as did Ge₂Sb₂Te₅, the best-measured film, while one laboratory's films and two Te-rich glasses mostly read high. It followed the changes among bulk Ge–Ga–Se glasses, but among like tellurides it did worse than assuming none. Other temperatures are unchecked, and many such glasses soften or crystallise below 600 K.", "numerical_tests": "In tests on about ten chalcogenide cells, another k-point moved the value at 300 K by up to 4%, and the recommended 500 eV by about 1% at most. Leaving out the Born charges' forces lowered it by 2 to 6%. VASP's force constants, with our own sum, gave 7% more in one cell. Twice the atoms moved GeSe₂'s by −1 ± 3%.", "at_300_k_w_per_m_k": 0.137, "its_standard_error_over_the_cells": 0.002, "by_cell_at_300_k_w_per_m_k": {"1": 0.133, "2": 0.146, "3": 0.134, "4": 0.132, "5": 0.135, "6": 0.139}, "thermal_diffusivity_at_300_k_mm2_per_s": 0.109, "by_temperature_w_per_m_k": {"100 K": 0.125, "150 K": 0.132, "200 K": 0.135, "250 K": 0.136, "300 K": 0.137, "400 K": 0.137, "500 K": 0.138, "600 K": 0.138}}, "minimum_thermal_conductivity": {"method": "Cahill and Pohl's formula, for comparison, with the speeds of sound from Voigt's averages of VASP's r²SCAN+rVV10 elastic constants. For those a learned potential proposed how the ions follow a strain.", "known_error": "It reads high. For about 35 chalcogenides, the value at 300 K was a median 1.3 times the measured one, and 1.1 to 2.1 for eight in ten. Such cells' Young's moduli average about 14% under the measured ones, so the speeds are probably a little low.", "longitudinal_and_transverse_speeds_km_per_s": [2.26, 1.23], "at_300_k_w_per_m_k": 0.26, "at_high_temperature_w_per_m_k": 0.26}, "thermodynamics": {"method": "Our harmonic sums over the same r²SCAN+rVV10 modes of our DFT code, at constant volume.", "known_error": "They weren't checked against measurements. They leave out anharmonicity, expansion, the glass transition and the configurational entropy.", "heat_capacity_j_per_g_k": {"100 K": 0.199, "150 K": 0.234, "200 K": 0.25, "250 K": 0.259, "300 K": 0.264, "400 K": 0.27, "500 K": 0.272, "600 K": 0.274}, "vibrational_entropy_at_300_k_j_per_k_and_mole_of_atoms": 42.6, "zero_point_energy_mev_per_atom": 25.1}, "vibrations": {"method": "Our sums over the same harmonic r²SCAN+rVV10 modes and Allen–Feldman diffusivities of our DFT code, with the cells pooled. A participation ratio is 1 where all atoms share a mode's energy equally.", "known_error": "They weren't checked against measurements. In four cells of various glasses, VASP's wavenumbers agreed within about 5 cm⁻¹ (root mean square). So small a cell describes the lowest band poorly, and overstates a localised mode's participation ratio.", "columns": ["per cent of the modes", "their mean diffusivity in mm²/s", "per cent of the conductivity at 300 K", "their mean participation ratio at Γ", "per cent of the infrared intensity at Γ, by the Born charges of every cell"], "by_wavenumber_per_cm": {"0 to 20": [2.6, 0.475, 11.9, 0.37, 0.4], "20 to 40": [9.3, 0.276, 24.7, 0.42, 1.5], "40 to 60": [11.9, 0.198, 22.6, 0.43, 2.9], "60 to 80": [12.1, 0.152, 17.5, 0.43, 3.6], "80 to 100": [10.9, 0.104, 10.7, 0.41, 4.5], "100 to 120": [6.6, 0.065, 4.0, 0.31, 3.0], "120 to 140": [4.2, 0.032, 1.3, 0.2, 3.5], "140 to 160": [3.0, 0.016, 0.4, 0.11, 3.8], "160 to 180": [4.3, 0.018, 0.7, 0.1, 6.7], "180 to 200": [5.6, 0.017, 0.8, 0.1, 8.0], "200 to 220": [5.6, 0.018, 0.9, 0.1, 12.2], "220 to 240": [7.7, 0.027, 1.8, 0.14, 19.2], "240 to 260": [6.8, 0.026, 1.5, 0.13, 13.0], "260 to 280": [5.2, 0.019, 0.8, 0.11, 9.4], "280 to 300": [3.5, 0.013, 0.4, 0.08, 6.7], "300 to 320": [0.7, 0.006, 0.0, 0.06, 1.6], "320 to 340": [0.1, 0.0, 0.0, 0.03, 0.1]}}, "dielectric_response": {"method": "Perturbation theory in r²SCAN+rVV10 by our DFT code, on one shifted k-point, with the ions' part from the harmonic modes at Γ. One soft mode can dominate that part in a cell, so these are medians over every cell.", "known_error": "These weren't checked against measurements, and defect levels in a quenched cell's gap can inflate them. In 99 chalcogenide cells the electronic constant was a median 6% above that of a method in VASP, and the static one 9%. In every cell, the program warned that the k-points may be too few for this response.", "electronic_dielectric_constant": 10.0, "static_dielectric_constant": 15.2, "mean_born_charges_e": {"As": 1.01, "Ge": 2.31, "Se": -1.44, "Te": -0.7}}, "run_times": ["r²SCAN+rVV10 relaxation, perturbation theory with a field and Allen–Feldman sums in our DFT code, 6 runs (100 atoms): 1,067 to 1,284 s each on 16 vCPUs (AMD EPYC)."]}